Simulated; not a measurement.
{"formula": "ZnBeSe2", "space_group": "P-4m2", "property": "Raman spectrum", "method": {"name": "harmonic modes at Γ, from force constants, Born charges and Raman tensors by perturbation theory in r²SCAN, with Placzek's formula for a powder's areas at 532 nm and 300 K, off resonance", "program": "The DFT code, with our own scripts for the modes, their symmetries and their areas", "known_error": "In our tests on 40 insulators, half of 110 measured Raman lines were met within 1.4%, and nine in ten within 7%; the line of largest area was the one that is measured strongest in 8 of 10 crystals (whose spectra we took from memory), and no efficiency was set against a measured one."}, "notes": ["Strongest means of largest area. Widths aren't calculated, and a narrow line may stand taller.", "Only a few kinds of bond are examined in naming a mode's motion, so it may also stretch others.", "Stability away from Γ wasn't calculated.", "The remaining notes are on the crystal's structure and ground state.", "The gap in r²SCAN is typically 20 to 30% too narrow, by our tests."], "caution": "Some of these results are doubtful; see the notes after them.", "values": {"lines_allowed_by_symmetry": 6, "strongest_line_cm-1": 104, "strongest_line_percent_of_area": 54, "strongest_line_efficiency_1e-9_per_cm_per_sr": 310, "total_efficiency_1e-9_per_cm_per_sr": 580, "lines": [{"frequency_cm-1": 104, "symmetry": "E", "area_percent_of_strongest": 100, "kinetic_energy_and_motion": "Se 64%, Zn 31%"}, {"frequency_cm-1": 209, "symmetry": "A1", "area_percent_of_strongest": 56, "kinetic_energy_and_motion": "Se 100%"}, {"frequency_cm-1": 219, "symmetry": "E", "area_percent_of_strongest": 7, "kinetic_energy_and_motion": "Se 59%, Zn 41%"}, {"frequency_cm-1": 222, "symmetry": "B2", "area_percent_of_strongest": 1, "kinetic_energy_and_motion": "Zn 71%, Se 29%"}, {"frequency_cm-1": 423, "symmetry": "E", "area_percent_of_strongest": 17, "kinetic_energy_and_motion": "Be 91%; stretches Be–Se"}, {"frequency_cm-1": 513, "symmetry": "B2", "area_percent_of_strongest": 3, "kinetic_energy_and_motion": "Be 96%; stretches Be–Se"}], "optical_modes_by_where_symmetry_allows_them": {"Raman": "A1", "Raman and infrared": "2B2 + 3E"}, "mean_electronic_permittivity": 5.97}, "structure": {"cell": {"a": 3.812, "c": 5.469}, "sites": [["Zn", "1a", 0, 0, 0], ["Be", "1c", 0.5, 0.5, 0.5], ["Se", "2g", 0, 0.5, 0.275]], "relaxed_in": "r²SCAN", "starting_structure": "a calculated one from the Open Quantum Materials Database"}, "ground_state": {"method": "r²SCAN", "program": "dft", "energy_above_hull_meV_per_atom": 27, "magnetic_order": "none"}, "notes_on_the_results": {"notes": ["With a least direct gap of only 3.01 eV in r²SCAN, the Raman strengths are rough, and in our test a gap of 1.2 eV gave ZnO the wrong strongest line. They grow fast as a gap narrows, so any error in the gap shows in them, and a laser of 2.33 eV that is near the real gap, or above it, gives other strengths, by resonance.", "Polar modes are given at their transverse frequencies, with only the Raman area that is scattered within about 15 cm⁻¹ of those. Their longitudinal and oblique waves scatter at other frequencies, up to 543 cm⁻¹, and are left out of the lines, the total and the shares."]}, "run_times": {"this_property": ["r²SCAN DFPT Γ-point phonons, permittivity and Born charges with their ground state (4 atoms, 108 k-points, 256-point k-mesh for the density and further k-points of its own for the field's response): 32 s on 4 vCPUs (AMD EPYC).", "r²SCAN DFPT Raman tensors and χ⁽²⁾ with their ground state (4 atoms, 48 k-points, 486-point k-mesh for the density and further k-points of its own for the field's response): 39 s on 16 vCPUs (AMD EPYC).", "Together these used 13 vCPU-minutes."]}}